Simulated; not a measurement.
{"formula": "KBi4F13", "space_group": "I-4", "property": "point defect", "of": {"defect": "interstitial F"}, "method": {"name": "r²SCAN supercell at one k-point, searched from several starting structures in PBEsol, relaxed in VASP, given its energies by single points in our DFT code, corrected for its size, and set against HSE06's band edges", "program": "VASP 6.6.1 for the supercells' structures, with our DFT code for their energies, our DFT code for the band edges and the permittivity, and pydefect 0.10.1 for the correction", "known_error": "This sort of defect wasn't checked systematically, but donors' levels deeper than 0.1 eV were 0.4 eV from measured ones on average, and anion vacancies' 0.6 eV, and localised holes were up to 0.8 eV too deep; formation energies were 0.5 eV off for Schottky and Frenkel pairs, nearly all in halides, and a like calculation of neutral oxygen vacancies was 0.8 eV off. All those tests but the oxygen vacancies' had VASP's energies for the supercells, and not our DFT code's. The cells weren't relaxed again in our DFT code, which would usually change the energies only slightly. A capture's relaxation and emission peak are more sensitive to that."}, "notes": ["Charges from +1 to −1 were calculated, in a supercell of 72 atoms whose images lie 11.1 Å apart. There, at one mean-value k-point, away from Γ, VASP relaxed nine defect structures with PBEsol, and then, with r²SCAN, the best at each charge that the defect held. A relaxation stops, often at its first step in the second functional, once it is predicted to gain under 4 meV more in the first or 8 meV in the second, and that gain is counted. One that runs out of steps may have up to 50 meV left. The size correction (after Kumagai and Oba) uses a static permittivity of 19 to 31 by axis.", "The remaining notes are on the crystal's structure and ground state.", "Without spin–orbit coupling, the gap in r²SCAN of a compound of Pb, Bi or Po can be far wider than the real one, as it is in PbTe and Bi₂Te₃.", "With spin–orbit coupling a gap in r²SCAN is usually too narrow, so it needn't be nearer the real one than the gap without."], "caution": "Some of these results are doubtful; see the notes after them.", "structure": {"cell": {"a": 9.131, "c": 6.227}, "sites": [["K", "2a", 0, 0, 0], ["Bi", "8g", 0.0552, 0.2998, 0.5072], ["F", "2c", 0, 0.5, 0.25], ["F", "8g", 0.0636, 0.3579, 0.893], ["F", "8g", 0.0879, 0.8561, 0.6723], ["F", "8g", 0.118, 0.7664, 0.2759]], "relaxed_in": "r²SCAN", "starting_structure": "a guess, made by putting other elements into another crystal's structure, and relaxing or resizing it with learned potentials"}, "values": {"host_band_gap_eV": 6.61, "stable_charges": [1, 0, -1], "transition_levels": [{"charges": "+1/0", "above_valence_band_eV": null, "below_conduction_band_eV": null}, {"charges": "0/-1", "above_valence_band_eV": 2.11, "below_conduction_band_eV": 4.49, "kind": "hole localised at the defect"}], "formation_energy_with_fermi_level_at_valence_band_top_eV": {"+1": -0.1, "0": 0.66, "-1": 2.77}, "formation_energy_with_fermi_level_in_mid_gap_eV": -0.53, "growth_for_these_energies": {"favours_the_defect": "most", "chemical_potentials_from_elements_at_0_K_eV": {"F": -1.09}, "in_equilibrium_with": ["F₂ gas at 1000 K and 1 bar"]}, "opposite_growth": {"chemical_potentials_from_elements_at_0_K_eV": {"F": -3.52}, "in_equilibrium_with": ["elemental Bi", "solid KBi₂F₇ (structure by analogy)"], "adds_to_formation_energy_eV": 2.43}, "unpaired_electrons": {"+1": 0, "0": 1, "-1": 0}, "capture_of_a_carrier": {"charge_before": 0, "captures": "electron", "zero_phonon_line_eV": 4.49, "relaxation_energy_eV": 2.45, "mean_phonon_energy_meV": 34, "huang_rhys_factor": 71.4, "classical_barrier_to_nonradiative_capture_eV": 0.43, "emission_peak_if_radiative_eV": 2.04, "emission_width_at_300_K_eV": 0.9}}, "ground_state": {"method": "r²SCAN", "program": "our DFT code", "energy_above_hull_meV_per_atom": 0, "magnetic_order": "none"}, "notes_on_the_results": {"notes": ["Aligned by the mean electrostatic potential, HSE06's valence-band top lies 0.66 eV below r²SCAN's, and its conduction-band bottom 0.25 eV above r²SCAN's, whose gap is 5.69 eV with the supercell's settings. These values leave out spin–orbit coupling, which narrows the ground state's gap by 0.80 eV. Unless it is said below, a deep level stays put while those edges move, so its depth changes by that edge's shift.", "The formation energies and levels are from single points in our DFT code with r²SCAN, at the same k-point, on the structures that VASP relaxed: the perfect cell's and the defect's at charges of +1, 0 and −1, and also as the trapped hole distorts it. The elements' energies are our DFT code's too, as the chemical potentials are. The structures, the spins, the orbitals that decide which states count and the relaxation that follows a capture are VASP's. So are r²SCAN's own gap and band edges above, and the energy by which the perfect crystal traps a carrier, which therefore compares only roughly with the energies here.", "The level (+1/0) isn't settled, since if the localised hole comes out too deep, it comes out too near the valence band. The crossing (+1/−1) doesn't depend on that, and lies 1.43 eV above the valence-band top. At the level (0/−1) the hole is localised on a single F (one with 2 Bi and 1 K neighbours). Its energy is taken from the orbital that it empties, in the distorted cell with that orbital filled, since r²SCAN would spread it out, and moves with the valence-band top from r²SCAN to HSE06.", "At a charge of −1, it has 2 Bi at 2.24 to 2.48 Å, 4 F at 2.42 to 2.70 Å and 1 K at 2.63 Å, and one F atom has moved 0.9 Å away from it. At a charge of +1, it has 1 Bi at 2.00 Å and 1 K at 2.67 Å. At a charge of 0 the defect has the localised hole. 79% of its orbital is on one F, with 13% on another F nearby. The first F's 2 bonds to Bi, of 2.24 to 2.48 Å, lengthen by 0.48 Å, and its bond to K, of 2.63 Å, shortens by 0.07 Å. The F moves 0.51 Å relative to those neighbours.", "From its element at 0 K, whatever else that would form, it costs 1.09 eV less.", "At a charge of 0 the defect can capture an electron from the conduction-band bottom, which frees 4.49 eV. The atoms then move, by 8.7 amu^½ Å in mass-weighted distance, and give 2.45 eV to phonons, so the emission peaks at 2.04 eV. Of that relaxation, 0.61 eV is the correction for the cell's size, mostly for the ions' polarisation beyond it. The motion and its forces are only those within the cell. By the forces that set off that motion, the phonons' mean energy is 34 meV, and so the Huang–Rhys factor is 71. That makes the band 0.68 eV wide at half its height in the cold, and 0.90 eV at 300 K. The two states' parabolas cross 0.43 eV up, which is the classical barrier to capture without light. Any error in HSE06's gap passes into these energies. Stiff modes rule the phonons' mean energy, so the Huang–Rhys factor is a lower bound. The electron is taken from its band's edge, though by this method it first traps itself in this crystal, by 1.45 eV, which would lower the zero-phonon line by as much. In our tests in GaN, this method's emission peaks were 0.15 to 0.9 eV too low.", "By this method a hole also traps itself in the perfect crystal, by 1.06 eV, so no more than the rest of its depth binds it to the defect.", "These numbers aren't settled, and are only for information. Counted from the valence-band top, the runs put the level (+1/0) at 0.76 eV.", "F₂ is taken as no richer than at 1000 K and 1 bar, and all else is at 0 K. With the Fermi level less than 0.10 eV above the valence-band top, or less than 3.84 eV below the conduction-band bottom, its energy is below zero, so it would form until it had pushed the Fermi level back.", "The charge 0 may not be stable, since its hole moves with a band edge that may lie far beyond HSE06's. Only its likeliest places were calculated, so a lower one may have been missed. Only the nearest neighbours are listed, so longer bonds may be left out. In such a compound of Bi, HSE06's gap may be too wide as well as too narrow, and the levels' depths err with it. The edges' error also passes into the formation energies of charged states, and of those with a shallow or localised carrier."]}, "run_times": {"this_property": ["Our DFT code, HSE06 single point with band energies (18 atoms, 3×3×3 k-mesh, bands at 3 k-points): 64 s on 16 vCPUs (Intel Xeon).", "Our DFT code, r²SCAN single point with band energies (18 atoms, 5×5×5 k-mesh, bands at 4 k-points): 26 s on 4 vCPUs (Intel Xeon).", "Our DFT code, r²SCAN DFPT Γ-point phonons, permittivity and Born charges with their ground state (18 atoms, 32 k-points, further k-points of its own for the field's response): 33 s on 16 vCPUs (AMD EPYC).", "pydefect, finite-size charge corrections, 19 runs: 2 to 4 s each on 4 vCPUs, summing to 45 s.", "Our DFT code, r²SCAN single point, 5 runs (1 k-point): from 27 s (73 atoms, charged cell) to 48 s (73 atoms, spin-polarised) on 4 vCPUs (Intel Xeon), summing to 2.7 min.", "Our DFT code, r²SCAN single point with band energies (18 atoms, 5×5×5 k-mesh, bands at 14 k-points): 28 s on 4 vCPUs (Intel Xeon).", "Its runs, timed or not, include those on the perfect crystal, and any on an element, but not those behind its hull of competing phases."]}}